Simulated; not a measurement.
{"formula": "Y8P3Se4S", "space_group": "R-3m", "property": "orbital make-up of the electronic states", "method": {"name": "r²SCAN, with Löwdin's projections of the states", "program": "our DFT code", "known_error": "In our tests on 61 crystals, our DFT code and VASP agreed within 0.05 eV on a centre and 1 point on a share nine times in ten, but another choice of orbitals often changes a share by 10 to 60% of itself, and typically moves a centre by 0.1 eV, or by 0.3 for an early metal's d and 0.7 for a metal's p."}, "notes": ["Our DFT code projects the states on free atoms' orbitals, made orthogonal by Löwdin's method, and our own script averages over energy, so counts and shares are approximate.", "A shell's centre is the mean energy of the middle 80% of its filled states, over all its element's atoms, and its marks are the means around their 10% and 90% points. Its count includes its share of the bonds, so a formally empty shell has one too.", "Energies are from the Fermi level, and states are counted down to −17 eV. A shell may have gaps between its marks, so its centre is a mean and needn't be a level. Weight in a distant band can pull a mark far out, and the centre too.", "Densities of states are of both spins, and are converged to about 5%, except beside narrow peaks and in dips. Those at the Fermi level are averaged over about 0.1 eV, so beside a steep edge they take in its tail.", "The rest of the states lies in shells that aren't named, such as most elements' outer s, or in no orbital, as between the atoms. Most metals' empty p shells aren't projected on, so their neighbours' counts and shares take in part of that weight.", "The d shell of Y is wide enough to take in part of the neighbours' states, so its weight in the filled states and at the Fermi level can be too high.", "These states are calculated without spin–orbit coupling, which would split Se 4p."], "values": {"filled_shells": {"Y 4d": {"electrons_per_atom": 2.1, "centre_eV": null, "lower_mark_eV": null, "upper_mark_eV": -0.4}, "P 3p": {"electrons_per_atom": 3.9, "centre_eV": -3.53, "lower_mark_eV": -4.8, "upper_mark_eV": -2.9}, "Se 4p": {"electrons_per_atom": 4.7, "centre_eV": -4.76, "lower_mark_eV": -5.9, "upper_mark_eV": -3.5}, "S 3p": {"electrons_per_atom": 4.7, "centre_eV": -5.44, "lower_mark_eV": -6.2, "upper_mark_eV": -4.3}}, "states_at_the_fermi_level_per_eV_per_atom": 0.29, "mean_states_per_eV_per_atom_in_ranges_from_the_fermi_level": {"−1.5 to 0 eV": 0.2, "−0.3 to 0 eV": 0.33, "0 to 0.3 eV": 0.34, "0 to 1.5 eV": 0.48}, "shares_at_the_fermi_level_percent": {"Y 4d": 84, "Se 4p": 6, "P 3p": 3, "S 3p": 1, "the rest": 6}, "states_at_the_fermi_level_per_eV_per_atom_of_its_element": {"Y 4d": 0.48, "P 3p": 0.05, "Se 4p": 0.063, "S 3p": 0.042}}, "structure": {"cell": {"a": 8.018, "c": 20.042}, "sites": [["Y", "6c", 0, 0, 0.2424], ["Y", "18h", 0.1645, 0.8355, 0.0908], ["P", "9d", 0.5, 0, 0.5], ["Se", "3a", 0, 0, 0], ["Se", "9e", 0.5, 0, 0], ["S", "3b", 0, 0, 0.5]], "relaxed_in": "r²SCAN", "starting_structure": "a calculated one from the Alexandria database"}, "ground_state": {"method": "r²SCAN", "program": "our DFT code", "energy_above_hull_meV_per_atom": 0, "magnetic_order": "none"}, "notes_on_the_results": {"notes": ["Part of Y 4d lies far down, among the s bands, which pull its lower mark down to −10.2 eV, and can pull its centre too, which comes out at −3.81 eV, so neither is given as a value.", "Within 1.5 eV of the Fermi level the density of states, per eV and atom and averaged over about 0.1 eV, is highest (0.74) at the upper end of that range. Within 1.5 eV of the Fermi level it is lowest (0.048) at the lower end of that range."]}, "run_times": {"this_property": ["Our DFT code, r²SCAN single point with density of states (16 atoms, 6×6×6 k-mesh, 10×10×10 k-mesh for the density of states): 37 s on 16 vCPUs (AMD EPYC)."]}}